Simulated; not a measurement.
{"formula": "La4Ni3Ge", "space_group": "Pmm2", "property": "relaxed structure and formation energy", "method": {"name": "r²SCAN", "program": "dft", "known_error": "On alloys and other crystals with few anions or none in our tests, it missed measured formation enthalpies by 0.05 eV per atom and volumes by 1.5% on average. Its competing phases and elements may have used any of our builds. Put on one zero, their energies agreed within 0.13 meV per atom in nine of ten, but about one magnetic run in fifty ended in another state."}, "notes": ["A learned potential took the relaxation's first steps, and DFT finished it. No distortion of lower symmetry was looked for, except any that an order of spins or orbitals brings, so the crystal may be unstable against one.", "The hull is built from a list of measured and predicted phases of these elements, in the same method. Most of those were relaxed by a learned potential and then loosely by DFT, which in a few left the potential's cell as it was.", "In our tests the cohesive energies of 22 transition metals missed by 0.4 eV per atom on average, and a compound carries its elements' errors in proportion.", "The states at the Fermi level are averaged over about 0.1 eV.", "A label such as La1 counts that element's sites, in the structure's order.", "The formation energy is relative to double hcp La, ferromagnetic fcc Ni and diamond Ge.", "Our list of phases has no other structure of this formula, so none was compared."], "structure": {"cell": {"a": 4.366, "b": 4.411, "c": 9.816}, "sites": [["La", "1a", 0, 0, 0], ["La", "1b", 0, 0.5, 0.3107], ["La", "1c", 0.5, 0, 0.4888], ["La", "1d", 0.5, 0.5, 0.7725], ["Ni", "1a", 0, 0, 0.6884], ["Ni", "1b", 0, 0.5, 0.5876], ["Ni", "1c", 0.5, 0, 0.2062], ["Ge", "1d", 0.5, 0.5, 0.09]], "relaxed_in": "r²SCAN", "before_relaxation": {"source": "a calculated one from the Alexandria database", "space_group": "Pmm2", "cell": {"a": 4.117, "b": 4.358, "c": 10.758}, "sites": [["La", "1a", 0, 0, 0], ["La", "1b", 0, 0.5, 0.289], ["La", "1c", 0.5, 0, 0.505], ["La", "1d", 0.5, 0.5, 0.7704], ["Ni", "1a", 0, 0, 0.703], ["Ni", "1b", 0, 0.5, 0.5707], ["Ni", "1c", 0.5, 0, 0.2118], ["Ge", "1d", 0.5, 0.5, 0.0753]]}}, "values": {"formation_energy_eV_per_atom": -0.432, "energy_above_hull_meV_per_atom": 43, "cohesive_energy_eV_per_atom": 4.63, "band_gap_eV": 0.0, "states_at_fermi_level_per_eV_per_atom": 0.77, "unenhanced_sommerfeld_coefficient_mJ_per_K2_per_mol_of_atoms": 1.82, "density_g_per_cm3": 7.07, "volume_Å3_per_atom": 23.63, "magnetic_order": "none", "dimensions_of_bonding": 3, "is_polar": true, "nearest_neighbours_Å": {"Ni–Ni": 2.42, "Ni–Ge": 2.48, "La–Ni": 2.72}, "neighbours": {"La1": "3 Ni (2 at 2.98 and 1 at 3.06 Å), 4 Ge at 3.23 Å and 6 La (2 at 3.76 and 4 at 3.82 Å)", "La2": "5 Ni (1 at 2.72 and 4 at 3.27 Å), 2 Ge at 3.07 Å and 6 La (4 at 3.56 and 2 at 3.76 Å)", "La3": "7 Ni (1 at 2.77, 2 at 2.93 and 4 at 3.25 Å) and 6 La (2 at 3.55 and 4 at 3.56 Å)", "La4": "6 Ni (2 at 2.84 and 4 at 3.21 Å), 1 Ge at 3.12 Å and 6 La (2 at 3.55 and 4 at 3.82 Å)", "Ni1": "2 Ni at 2.42 Å (132° apart) and 7 La (2 at 2.93, 1 at 3.06 and 4 at 3.21 Å)", "Ni2": "2 Ni at 2.42 Å (132° apart) and 7 La (1 at 2.72, 2 at 2.84 and 4 at 3.25 Å)", "Ni3": "2 Ge at 2.48 Å (125° apart) and 7 La (1 at 2.77, 2 at 2.98 and 4 at 3.27 Å)", "Ge": "2 Ni at 2.48 Å (125° apart) and 7 La (2 at 3.07, 1 at 3.12 and 4 at 3.23 Å)"}, "lowest_mixture_of_other_formulas": [{"formula": "LaNi", "space_group": "Cmcm", "share_of_atoms": 0.509, "formation_energy_eV_per_atom": -0.264, "structure_is_from": "the Materials Project"}, {"formula": "La11Ni4Ge6", "space_group": "C2/m", "share_of_atoms": 0.438, "formation_energy_eV_per_atom": -0.745, "structure_is_from": "the Materials Project"}, {"formula": "La7Ni16", "space_group": "I-42m", "share_of_atoms": 0.053, "formation_energy_eV_per_atom": -0.278, "structure_is_from": "the Materials Project"}], "energy_above_that_mixture_meV_per_atom": 43}, "notes_on_the_results": {"notes": ["No lower state came from starting with parallel or opposed spins."]}, "run_times": {"relaxation_and_ground_state": ["The learned potential PET-OMat, first guess at the structure, which DFT may not use (8 atoms): 13 s on 4 vCPUs (AMD EPYC).", "r²SCAN single point, 13 runs: from 10 s (8 atoms, 160 k-points, light settings) to 92 s (8 atoms, 168 k-points, spin-polarised, light settings) on 4 vCPUs, summing to 7.8 min.", "r²SCAN relaxation, 3 runs (8 atoms): from 52 s (196 k-points, 5 steps) to 4.0 min (210 k-points, spin-polarised, 11 steps) on 4 vCPUs, summing to 8.1 min.", "r²SCAN single point with band energies (8 atoms, 252 k-points, bands at 228 k-points): 64 s on 4 vCPUs (Intel Xeon 6975P-C).", "Together these used 69 vCPU-minutes."]}}